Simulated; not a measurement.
{"formula": "Ba4Se3S", "space_group": "Pmmm", "property": "electric field gradients and quadrupole couplings", "method": {"name": "r²SCAN+rVV10", "program": "dft", "known_error": "In our tests on 74 crystals, 83 quadrupole couplings of various elements lay typically 10% from the measured ones, and within 25% four times in five, though small ones can be far off."}, "notes": ["The gradients are for atoms at rest. Vzz is the tensor's principal value of largest size. A coupling is the size of eQVzz/h, for the isotope's tabulated quadrupole moment Q (Stone, IAEA, INDC(NDS)-0833, 2021). A site's number counts its element's sites in the structure's order.", "The remaining notes are on the crystal's structure and ground state.", "The gap in r²SCAN+rVV10 is typically 20 to 30% too narrow, by our tests."], "structure": {"cell": {"a": 4.632, "b": 6.559, "c": 9.273}, "sites": [["Ba", "1a", 0, 0, 0], ["Ba", "1c", 0, 0, 0.5], ["Ba", "2t", 0.5, 0.5, 0.2571], ["Se", "1e", 0, 0.5, 0], ["Se", "2s", 0.5, 0, 0.2514], ["S", "1g", 0, 0.5, 0.5]], "relaxed_in": "r²SCAN+rVV10", "starting_structure": "a calculated one from the Open Quantum Materials Database"}, "values": {"sites": {"Ba1": {"Vzz_1e21_V_per_m2": -0.82, "asymmetry": 0.34, "isotope": "137Ba", "quadrupole_coupling_size_MHz": 4.67, "highest_NQR_line_MHz": 2.38}, "Ba2": {"Vzz_1e21_V_per_m2": 2.05, "asymmetry": 0.08, "isotope": "137Ba", "quadrupole_coupling_size_MHz": 11.7, "highest_NQR_line_MHz": 5.85}, "Ba3": {"Vzz_1e21_V_per_m2": -0.42, "asymmetry": 0.37, "isotope": "137Ba", "quadrupole_coupling_size_MHz": 2.42, "highest_NQR_line_MHz": 1.24}, "Se1": {"Vzz_1e21_V_per_m2": -0.8, "asymmetry": 0.79}, "Se2": {"Vzz_1e21_V_per_m2": 0.057, "asymmetry": 0.78}, "S": {"Vzz_1e21_V_per_m2": 0.42, "asymmetry": 0.62, "Vzz_axis": "along b (towards a neighbouring Ba)", "isotope": "33S", "quadrupole_coupling_size_MHz": 0.711, "highest_NQR_line_MHz": 0.377}}}, "ground_state": {"method": "r²SCAN+rVV10", "program": "dft", "energy_above_hull_meV_per_atom": 6, "magnetic_order": "none"}, "notes_on_the_results": {"notes": ["By Löwdin's projections, S's p orbital along the axis of Vzz holds 1.62 electrons, and the two across it 1.62 each on average. These counts move charge from anions to cations, so they compare only between sites with like neighbours, and to about 0.03 electron. In our tests an imbalance of under 0.2 electron followed the gradient poorly."]}, "run_times": {"this_property": ["r²SCAN+rVV10 single point with electric field gradients (8 atoms, 140 k-points): 15 s on 4 vCPUs (AMD EPYC).", "r²SCAN+rVV10 single point (8 atoms, 140 k-points): 21 s on 4 vCPUs (AMD EPYC).", "Together these used 2.4 vCPU-minutes."]}}